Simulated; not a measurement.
{"formula": "Sc4PdZn2Al", "space_group": "R-3m", "property": "optical response and colour of a metal", "method": {"name": "r²SCAN", "program": "dft", "known_error": "In our tests on 21 metals, its reflectance near 633 nm missed the measured one by 4 percentage points in the median, but by 19 to 28 in copper, TiN and AuAl₂, and in an earlier test by 38 in VN."}, "notes": ["The spectrum is that of independent particles, without local fields or spin–orbit coupling. The free electrons' damping isn't calculated, but taken as 0.1 eV. The transitions between bands are smeared by 0.1 eV, and their lifetimes, which would smooth peaks and dips, are left out.", "A reflectance is a flat surface's at normal incidence, and the colour is that of its mirror reflection in daylight. They and ε are means over polarisations. The film is free-standing and has that mean ε, and the sunlight is AM1.5G. The sphere is far smaller than the wavelength, and a value for a range is a mean over photon energy.", "The lowest plasmon is taken as the first energy at which ε₁ rises through zero with an ε₂ under 2, or under 5 if that zero is sharp. The strongest peak of energy loss can lie far higher. Over 8 eV ε₁ often grazes zero, so the plasmon can be many eV wide, and another zero could have counted. Its energy hasn't been tested against measurement."], "values": {"unscreened_plasma_energy_of_free_electrons_eV": 3.67, "least_unscreened_plasma_energy_over_polarisations_eV": 3.61, "polarisation_of_plasmon_and_onset": "none, as they are those of the mean ε", "lowest_plasmon_eV": 13.16, "interband_onset_eV": null, "reflectance_percent": {"450 nm": 45, "550 nm": 48, "633 nm": 52, "650 nm": 52}, "permittivity_at_633_nm": {"ε1": -0.81, "ε2": 16}, "interband_ε2": {"0.5 eV": 63, "0.75 eV": 34, "1 eV": 19, "1.25 eV": 18, "1.5 eV": 17, "2 eV": 16, "3 eV": 11, "5 eV": 8.9}, "plasmonic_quality_−ε1/ε2_at_633_nm": 0.05, "colour_CIELAB": {"L*": 75, "a*": 2, "b*": 4, "C*": 4}, "sunlight_absorbed_by_an_opaque_piece_percent": 45, "daylight_through_a_10_nm_film_percent": 31, "width_of_hyperbolic_range_eV": 0.0, "absorption_of_a_small_sphere_in_water_um2_per_um3": {"400 to 700 nm": 19, "700 to 1350 nm": 7.5}, "mean_interband_ε2_from_800_to_2500_nm": 27}, "structure": {"cell": {"a": 4.721, "c": 23.043}, "sites": [["Sc", "6c", 0, 0, 0.1214], ["Sc", "6c", 0, 0, 0.3722], ["Pd", "3a", 0, 0, 0], ["Zn", "6c", 0, 0, 0.2459], ["Al", "3b", 0, 0, 0.5]], "relaxed_in": "r²SCAN", "starting_structure": "a calculated one from the Alexandria database"}, "ground_state": {"method": "r²SCAN", "program": "dft", "energy_above_hull_meV_per_atom": 8, "magnetic_order": "none"}, "notes_on_the_results": {"notes": ["The free electrons' plasma energy is 3.67 eV (3.7 across c and 3.6 along c). The mean ε₁ first rises through zero at 1.52 eV, but with an ε₂ of 18 that is too damped to count as a plasmon. The lowest zero that is sharp, or has little loss, is the plasmon at 13.16 eV.", "Up to 8 eV, the mean ε₂ of the transitions between bands has a local peak of 9.9 at 4.5 eV. It is already over 1 at 0.3 eV, the lowest energy that is looked at, so no onset is given. A clear window, in which it stays under 1 just above the plasmon, is looked for only where the plasmon lies under 5 eV.", "The absorption of a small sphere of it in water has no strong, clear peak between 0.5 and 5 eV, but rises to 53 μm² per μm³ by 5 eV. The sphere's plasmon needs ε₁ near −3.5 and a small ε₂.", "From 1.30 eV to 1.92 eV, ε₁ is negative for one polarisation and positive for another, and that is the widest of several such stretches. But to count as hyperbolic it has to be larger in size than ε₂ in both, and no such range is 0.05 eV wide. Within that stretch it comes nearest at 1.64 eV, where ε is 2.1 + 17i across c and −2.7 + 18i along c."]}, "run_times": {"this_property": ["r²SCAN single point with independent-particle optics (8 atoms, 500 k-points, 114 bands, k·p interpolation between the k-points): 80 s on 4 vCPUs (AMD EPYC)."]}}